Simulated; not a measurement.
{"formula": "Fe5Co3", "space_group": "R-3m", "property": "magnetic moments under pressure", "method": {"name": "r²SCAN, from cells of slightly less and more volume with the shape and atoms relaxed, at 0 K", "program": "dft", "known_error": "In our tests of r²SCAN on three strongly magnetic metals, the net moment's fall with pressure was within 12% of the measured one in two of them, but three times too small in YFe₂, and in 29 crystals whose d ln m/d ln V was 1 or more, another meta-GGA found no magnetic order in half, and typically differed by a factor of two in the rest."}, "notes": ["The remaining notes are on the crystal's structure and ground state.", "r²SCAN puts the magnetic metals Cr, Fe and Co too low in energy beside many of their compounds, so one that has been made can seem unstable, most of all where that element is among its competing phases.", "r²SCAN can give a metal moments that are too large, or that the real one lacks, and can choose the wrong order."], "values": {"log_moment_slope_with_log_volume": 0.37, "hydrostatic_bulk_modulus_GPa": 205}, "structure": {"cell": {"a": 4.008, "c": 19.665}, "sites": [["Fe", "3a", 0, 0, 0], ["Fe", "6c", 0, 0, 0.1252], ["Fe", "6c", 0, 0, 0.3753], ["Co", "3b", 0, 0, 0.5], ["Co", "6c", 0, 0, 0.2495]], "relaxed_in": "r²SCAN", "starting_structure": "a calculated one from the Alexandria database"}, "ground_state": {"method": "r²SCAN", "program": "dft", "energy_above_hull_meV_per_atom": 2, "magnetic_order": "ferromagnetic"}, "notes_on_the_results": {"notes": ["With 2% less and more volume (steps of 0.02 in ln V), and the shape and atoms relaxed, in the same magnetic order, the pressure changes by +4.29 and −3.90 GPa, which is a bulk modulus of 205 GPa. Each 1% of volume changes a by 0.33% and c by 0.35%.", "The integral of the spin density's size, which is 2.69 μB per atom, changes by −0.74% when squeezed and by +0.75% when stretched, so d ln m/d ln V is 0.37. The net moment changes by −0.074 and +0.077 μB per formula unit."]}, "run_times": {"this_property": ["r²SCAN relaxation in a fixed cell, 5 runs (8 atoms, 864 k-points, spin-polarised): from 13 s (1 step) to 31 s (3 steps) on 16 vCPUs (Intel Xeon), summing to 1.9 min."]}}